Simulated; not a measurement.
{"conductor": "Nb (bcc)", "boundary": "Σ3 (11-1)/(-1-15)[1-10] asymmetric tilt boundary", "disorientation_deg": 60.0, "series": ["The resistance of grain boundaries in Nb (bcc): the misorientation of the (111) twin, on other planes through [1-10]", "The resistance of the Σ3 (11-1)/(-1-15)[1-10] asymmetric tilt boundary in cubic conductors"], "method": "Landauer transmission at zero bias between two semi-infinite perfect crystals, from plane-wave PAW DFT in our DFT code, in r²SCAN, PBEsol and LAK (the meta-GGA of Lebeda, Aschebrock and Kümmel), all on one structure. The junction's potential comes from a slab of 161 atoms, with about 15 Å or more of each crystal, k-points that span 38 Å or more, a Gaussian smearing of 0.1 eV and no search for lower electronic states. Each crystal's potential comes from a bulk run of its own. The plane waves fade out smoothly around 330 eV in r²SCAN, 300 eV in PBEsol and 570 eV in LAK. The conductance per area, G, is averaged over the electrons' energies at 300 K, with the atoms at rest, and is summed over 182 inequivalent k-points in r²SCAN, which the program refined. With G₁ and G₂ the perfect crystals' ballistic conductances, the specific resistance is 1/G − (1/G₁ + 1/G₂)/2, a formula that takes the arriving electrons' directions to be randomised. 1 fΩ m² is 10⁻¹⁵ Ω m². In r²SCAN, PBEsol and LAK we left out the program's second self-consistent run, at 300 K and on refined k-points.", "structure_found_by": "The clean boundary is flat, ordered and at 0 K. 4,222 trials on interatomic potentials, ranked by the learned potential PET-MAD, proposed its forms. r²SCAN relaxed the best in a periodic bicrystal, whose boundaries are about 15 Å apart, and this is the lowest that ended soundly, or the simplest that ties with it. It was then set between two perfect crystals at r²SCAN's lattice, which were held at the offset of that bicrystal's grains, and r²SCAN relaxed the 21 Å between them again, in a slab with about 7 Å or more of each.", "tests": "On 15 ordered grain boundaries in 11 conductors, 25 Å of each crystal in the slab changed the resistance by at most 0.5%. Relaxing a region about 10 Å thicker around each of those boundaries changed its resistance by at most 2%. As a second code, SIESTA with TBtrans repeated 200 of our smaller ordered boundaries in PBEsol, on the same structures and by the same formula. Of those, 95 had a guest, and 183 were drawn at random. It gave no result on 2 more. Our DFT code's whole resistance differed from SIESTA's by a median 1.3%, and by at most 20%.", "lab_check": "This method missed its lab check. As a share of what measured polycrystals show for each boundary crossed, which is itself uncertain by up to twofold, the median resistance of clean coincidence boundaries was about 90% in Al, 20% in Cu and 20% in Ni. Against less certain measurements it was about 50% in Au and 80% in Mo. Aluminium's coherent twin resisted 9 times as much as in its one measurement, in each of two programs. Earlier studies by this method missed too, as real boundaries in bulk metals resisted more than the calculated ones.", "doubts": ["Some of these results are doubtful; see the notes after them."], "results": {"r²SCAN": {"specific_resistance_fOhm_m2": 0.45, "conductance_per_fOhm_m2": 1.024, "perfect_crystal's_ballistic_conductance_per_fOhm_m2": {"lower grain": 1.88, "upper grain": 1.92}, "percent_of_channels_reflected": {"lower grain": 45.6, "upper grain": 46.7}, "percent_that_must_reflect_for_want_of_a_channel_at_the_same_wavevector_of_this_cell": {"lower grain": 8.0, "upper grain": 10.0}, "program's_estimate_of_the_k_sum's_error_in_the_conductance_percent": 0.7}, "PBEsol": {"specific_resistance_fOhm_m2": 0.437, "conductance_per_fOhm_m2": 1.044, "perfect_crystal's_ballistic_conductance_per_fOhm_m2": {"lower grain": 1.9, "upper grain": 1.94}, "percent_of_channels_reflected": {"lower grain": 45.0, "upper grain": 46.2}, "percent_that_must_reflect_for_want_of_a_channel_at_the_same_wavevector_of_this_cell": {"lower grain": 8.0, "upper grain": 10.0}, "program's_estimate_of_the_k_sum's_error_in_the_conductance_percent": 0.8}, "LAK": {"specific_resistance_fOhm_m2": 0.464, "conductance_per_fOhm_m2": 1.003, "perfect_crystal's_ballistic_conductance_per_fOhm_m2": {"lower grain": 1.85, "upper grain": 1.89}, "percent_of_channels_reflected": {"lower grain": 45.9, "upper grain": 47.1}, "percent_that_must_reflect_for_want_of_a_channel_at_the_same_wavevector_of_this_cell": {"lower grain": 8.0, "upper grain": 10.0}, "program's_estimate_of_the_k_sum's_error_in_the_conductance_percent": 0.6}}, "range_across_methods_as_percent_of_their_mean": 6.0, "resistivity_that_one_such_boundary_across_a_line_every_10_nm_would_add_uOhm_cm": {"r²SCAN": 4.5, "PBEsol": 4.37, "LAK": 4.64}, "copper_calculated_likewise": {"boundary": "Σ5 (210)[001] symmetric tilt boundary", "specific_resistance_fOhm_m2": {"r²SCAN": 0.142, "PBEsol": 0.14, "LAK": 0.146}, "this_boundary's_over_that": {"r²SCAN": 3.2, "PBEsol": 3.1, "LAK": 3.2}}, "the_boundary": {"about": "In r²SCAN, for the clean boundary in the periodic bicrystal. A bond joins atoms within 3.99 Å. An atom is disturbed if its neighbours lie, as a root mean square, over a tenth of the shortest bond from their places in either grain.", "lattice_constants_A": [3.303, 3.303, 3.303], "energy_J_m2": 0.498, "excess_volume_A3_per_A2": 0.06, "repeat's_area_A2": 56.7, "the_boundary's_plane_is": "no mirror or glide plane", "disturbed_atoms_per_nm2": 19.4, "net_bonds_missing_per_nm2": 0.0, "shortest_distances_A": {"bicrystal": {"Nb–Nb": 2.55}, "bulk": {"Nb–Nb": 2.86}}}, "its_electrons": {"method": "r²SCAN", "percent_reflected_at_0.15_eV_below_the_Fermi_level_at_it_and_0.15_eV_above": [47, 46, 46], "least_and_most_Bader_charge_e": {"between_the_crystals": {"Nb": [-0.25, 0.1]}, "in_the_lower_crystal": {"Nb": -0.01}}}, "structure": {"repeat_in_the_plane_A": [[4.6718, 0.0, 0.0], [2.3359, 12.1376, 0.0]], "lower_crystal": {"fills_the_heights_below_A": 3.348, "vectors_A": [[-4.6718, 0.0, 0.0], [2.3359, -4.0459, 0.0], [-2.3359, 1.3486, 0.9536]], "atoms_A": [["Nb", 5.84, 6.069, 6.686]]}, "atoms_between_A": [["Nb", 3.504, 2.019, 3.804], ["Nb", 3.504, 10.106, 3.813], ["Nb", 1.168, 6.073, 3.796], ["Nb", 1.168, 3.379, 4.755], ["Nb", 5.84, 11.447, 4.776], ["Nb", 3.504, 7.411, 4.773], ["Nb", 3.504, 4.726, 5.722], ["Nb", 1.168, 0.669, 5.718], ["Nb", 5.84, 8.745, 5.738], ["Nb", 3.504, 2.031, 6.674], ["Nb", 1.168, 6.064, 6.688], ["Nb", 3.504, 10.087, 6.698], ["Nb", 1.168, 3.389, 7.623], ["Nb", 5.84, 11.447, 7.634], ["Nb", 3.504, 7.392, 7.66], ["Nb", 1.168, 0.685, 8.548], ["Nb", 3.504, 4.732, 8.586], ["Nb", 5.84, 8.723, 8.617], ["Nb", 3.504, 2.063, 9.493], ["Nb", 3.504, 10.088, 9.529], ["Nb", 1.168, 6.046, 9.606], ["Nb", 5.84, 11.481, 10.431], ["Nb", 1.168, 3.388, 10.506], ["Nb", 3.504, 7.384, 10.554], ["Nb", 1.168, 0.696, 11.342], ["Nb", 5.84, 8.746, 11.474], ["Nb", 3.504, 4.717, 11.507], ["Nb", 3.504, 10.109, 12.316], ["Nb", 3.504, 2.032, 12.37], ["Nb", 1.168, 6.05, 12.496], ["Nb", 5.84, 11.447, 13.282], ["Nb", 1.168, 3.404, 13.377], ["Nb", 3.504, 7.362, 13.415], ["Nb", 1.168, 0.879, 14.102], ["Nb", 5.84, 8.792, 14.336], ["Nb", 3.504, 4.507, 14.474], ["Nb", 3.504, 10.657, 15.09], ["Nb", 5.84, 6.126, 15.326], ["Nb", 3.504, 1.427, 15.503], ["Nb", 3.504, 8.257, 16.112], ["Nb", 1.168, 3.484, 16.246], ["Nb", 5.84, 10.696, 16.62], ["Nb", 3.504, 5.727, 17.012], ["Nb", 1.168, 0.857, 17.171], ["Nb", 5.84, 8.016, 17.617], ["Nb", 3.504, 3.106, 17.814], ["Nb", 3.504, 10.316, 18.198], ["Nb", 1.168, 5.346, 18.529], ["Nb", 3.504, 0.426, 18.743], ["Nb", 3.504, 7.585, 19.2], ["Nb", 1.168, 2.661, 19.398], ["Nb", 5.84, 9.849, 19.794], ["Nb", 3.504, 4.872, 20.116], ["Nb", 1.168, -0.017, 20.359], ["Nb", 5.84, 7.119, 20.784], ["Nb", 3.504, 2.186, 21.025], ["Nb", 3.504, 9.412, 21.371], ["Nb", 1.168, 4.404, 21.69], ["Nb", 5.84, 11.645, 21.981], ["Nb", 3.504, 6.69, 22.351], ["Nb", 1.168, 1.726, 22.618], ["Nb", 5.84, 8.947, 22.957], ["Nb", 3.504, 3.977, 23.274], ["Nb", 3.504, 11.176, 23.583], ["Nb", 5.84, 6.23, 23.918], ["Nb", 3.504, 1.283, 24.21]], "upper_crystal": {"fills_the_heights_above_A": 24.385, "vectors_A": [[4.6718, 0.0, 0.0], [2.3359, 12.1376, 0.0], [-2.3359, -4.9449, 0.3179]], "atoms_A": [["Nb", 3.504, 9.373, 21.365]]}}, "notes_on_the_results": {"doubts": ["In the transmission's longer slab r²SCAN leaves a force of 0.12 eV/Å on a relaxed atom."]}, "run_times": ["r²SCAN relaxation between two leads, in our DFT code (109 atoms): 205 s on 32 vCPUs (AMD EPYC 9755).", "r²SCAN transmission in our DFT code (161 atoms): 87 s on one H100.", "PBEsol transmission in our DFT code (161 atoms): 128 s on one H100.", "LAK transmission in our DFT code (161 atoms): 125 s on one H100."]}